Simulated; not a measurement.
{"formula": "K3AuO2", "space_group": "P4_2/mnm", "property": "band gap", "method": {"name": "HSE06, without phonons or spin–orbit coupling, but for the values that name the coupling", "program": "dft", "known_error": "In our tests on 150 semiconductors to which it gave 1 to 4 eV, HSE06 missed the measured gap by 0.3 eV on average, and was up to about 1 eV too narrow in ionic ones."}, "notes": ["HSE06's band edges were sought on its k-mesh, at points where the ground state's bands lie at or near their edges, and where its own levels pointed to a narrower gap. So a place that symmetry doesn't fix is usually taken from those bands, and is only rough.", "The change that spin–orbit coupling makes to the gap is from HSE06 made self-consistent with it.", "In our tests on 16 gaps under 4 eV, HSE06 with the coupling was 0.2 eV narrower than measured on average, and it can be 1 eV narrower in an ionic crystal.", "Coordinates of k are in the reciprocal axes of the conventional cell."], "caution": "The crystal's structure or ground state is in some doubt; see the notes after the results.", "values": {"band_gap_eV": 3.56, "gap_type": "indirect", "valence_top_at": "near k = (0.21, 0.17, 0.5)", "conduction_bottom_at": "near k = (0.21, 0.21, 0)", "least_direct_gap_eV": 3.61, "least_direct_gap_at": "near k = (0.21, 0.21, 0)", "band_gap_with_spin_orbit_eV": 3.43, "least_direct_gap_with_spin_orbit_eV": 3.48}, "structure": {"cell": {"a": 6.26, "c": 6.83}, "sites": [["K", "2a", 0, 0, 0], ["K", "4d", 0, 0.5, 0.25], ["Au", "2b", 0, 0, 0.5], ["O", "4f", 0.2751, 0.2751, 0]], "relaxed_in": "r²SCAN", "starting_structure": "a calculated one from the Open Quantum Materials Database"}, "ground_state": {"method": "r²SCAN", "program": "dft", "energy_above_hull_meV_per_atom": 12, "band_gap_eV": 2.62, "band_gap_with_spin_orbit_eV": 2.48, "magnetic_order": "none"}, "notes_on_the_results": {"notes": ["The remaining notes are on the crystal's structure and ground state.", "The crystal lies 12 meV per atom above another structure of this formula, one built by analogy with a form of K₃CuO₂, in space group P4_12_12."]}, "run_times": {"this_property": ["HSE06 single point with band energies, 2 runs (12 atoms, bands at 3 k-points): 11 s (3×3×3 k-mesh) and 15 s (32 k-points) on 16 vCPUs (Intel Xeon).", "HSE06+SOC single point with band energies (12 atoms, 3×3×3 k-mesh, bands at 3 k-points): 74 s on 16 vCPUs (AMD EPYC).", "Together these used 27 vCPU-minutes."]}}